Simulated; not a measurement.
{"formula": "LaCuS2", "space_group": "Pnma", "property": "relaxed structure and formation energy", "method": {"name": "r²SCAN", "program": "dft", "known_error": "On compounds other than oxides and halides in our tests, it missed measured formation enthalpies by 0.06 eV per atom and volumes by 1.6% on average. Its competing phases and elements may have used any of our builds. Put on one zero, their energies agreed within 0.13 meV per atom in nine of ten, but about one magnetic run in fifty ended in another state."}, "notes": ["A learned potential took the relaxation's first steps, and DFT finished it. No distortion of lower symmetry was looked for, except any that an order of spins or orbitals brings, so the crystal may be unstable against one.", "The hull is built from a list of measured and predicted phases of these elements, in the same method. Most of those were relaxed by a learned potential and then loosely by DFT, which in a few left the potential's cell as it was.", "In our tests the cohesive energies of 22 transition metals missed by 0.4 eV per atom on average, and a compound carries its elements' errors in proportion.", "A label such as S1 counts that element's sites, in the structure's order.", "The formation energy is relative to double hcp La, fcc Cu and orthorhombic S₈.", "r²SCAN puts Cu's and Ag's filled d levels too high, so such a compound's gap is typically 0.6 to 1.1 eV too narrow, and can close."], "caution": "Some of these results are doubtful; see the notes after them.", "structure": {"cell": {"a": 14.406, "b": 4.114, "c": 6.318}, "sites": [["La", "4c", 0.1359, 0.25, 0.0162], ["Cu", "4c", 0.459, 0.25, 0.1266], ["S", "4c", 0.3076, 0.25, 0.242], ["S", "4c", 0.468, 0.25, 0.7546]], "relaxed_in": "r²SCAN", "before_relaxation": {"source": "a guess, made by putting other elements into another crystal's structure, and relaxing or resizing it with learned potentials", "space_group": "Pnma", "cell": {"a": 14.377, "b": 4.124, "c": 6.324}, "sites": [["La", "4c", 0.1366, 0.25, 0.0224], ["Cu", "4c", 0.4583, 0.25, 0.1256], ["S", "4c", 0.3079, 0.25, 0.2463], ["S", "4c", 0.4683, 0.25, 0.7531]]}}, "values": {"formation_energy_eV_per_atom": -1.628, "energy_above_hull_meV_per_atom": 78, "cohesive_energy_eV_per_atom": 5.06, "band_gap_eV": 1.9, "gap_is_direct": false, "least_direct_gap_eV": 1.93, "density_g_per_cm3": 4.73, "volume_Å3_per_atom": 23.4, "magnetic_order": "none", "dimensions_of_bonding": 3, "is_polar": false, "nearest_neighbours_Å": {"Cu–S": 2.3, "La–S": 2.81}, "neighbours": {"La": "6 S (2 at 2.81, 1 at 2.86 and 3 at 2.96 Å) and 3 Cu (1 at 3.40 and 2 at 3.49 Å) [LaS₆ octahedron, angles 83 to 101°]", "Cu": "4 S (1 at 2.30, 1 at 2.35 and 2 at 2.43 Å), 2 Cu at 2.86 Å and 3 La (1 at 3.40 and 2 at 3.49 Å) [CuS₄ tetrahedron, angles 107 to 116°]", "S1": "1 Cu at 2.30 Å and 3 La (2 at 2.81 and 1 at 2.86 Å)", "S2": "3 Cu (1 at 2.35 and 2 at 2.43 Å) and 3 La at 2.96 Å"}, "lowest_mixture_of_other_formulas": [{"formula": "La2CuS4", "space_group": "P2_1/c", "share_of_atoms": 0.875, "formation_energy_eV_per_atom": -1.895, "structure_is_from": "the Materials Project"}, {"formula": "Cu", "share_of_atoms": 0.125}], "energy_above_that_mixture_meV_per_atom": 30}, "measured": ["Measured on CuLaS2 (monoclinic, P21/c): density 5.3 g/cm³ (single crystal, X-ray density).", "Measured on CuLaS2 (monoclinic, P21/c): density 5.29 g/cm³ (single crystal, directly measured density).", "Measured on LaCuS2 (P21/c): volume 20.70 Å³/atom (diffraction).", "Measured on LaCuS2 (P21/c): volume 20.86 Å³/atom (diffraction)."], "notes_on_the_results": {"notes": ["Through its 6 S, La shares edges with 4 La and 3 Cu, and corners with 4 La (La–S–La 124°) and 6 Cu. Through its 4 S, Cu shares edges with 3 La and 2 Cu, and corners with 6 La and 2 Cu (Cu–S–Cu 116°).", "The crystal lies 78 meV per atom above another structure of this formula, one from our own calculations in space group Pnma too but with its atoms arranged differently. That structure has a formation energy of −1.706 eV per atom and 21.0 Å³ per atom, and is listed with 16 atoms in its primitive cell. On its own mesh of k-points, that structure's gap is 0.9 eV in r²SCAN (a full calculation, which looks between those k-points, may find it up to 1 eV narrower, or closed).", "Another structure of this formula, a measured one (COD 2107253) in space group P2_1/c, lies 66 meV per atom below the crystal.", "The relaxed crystal is itself among the listed phases, one built by analogy.", "No moments survive from a start with parallel spins.", "The band gap is indirect, from Γ to a point near k = (0, 0, 0.2). At their nearest, the two edges' k-points lie 0.20 Å⁻¹ apart. The least direct gap lies at a point near k = (0, 0, 0.07). Here k is in the reciprocal axes of the conventional cell."]}, "run_times": {"relaxation_and_ground_state": ["The learned potential PET-MAD, first guess at the structure, which DFT may not use (16 atoms): 15 s on 4 vCPUs (AMD EPYC).", "r²SCAN single point, 2 runs (16 atoms): 21 s (24 k-points, spin-polarised) and 27 s (112 k-points) on 4 vCPUs (AMD EPYC).", "r²SCAN relaxation (16 atoms, 24 k-points, 6 steps): 31 s on 4 vCPUs (AMD EPYC).", "r²SCAN single point with band energies (16 atoms, 24 k-points, bands at 58 k-points): 10 s on 16 vCPUs (AMD EPYC).", "r²SCAN single point with band energies (16 atoms, 24 k-points, bands at 11 k-points): 18 s on 4 vCPUs (AMD EPYC).", "Together these used 10 vCPU-minutes."]}}